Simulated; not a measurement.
{"series": "Ions by the loss of NHtBu from Si(NHtBu)X3, in the gas", "what_changes": "the ligand X", "about": "These values are gathered from the members' own records, and the series may have further members that aren't given here. A pair of members is compared in the methods that have both. The methods disagree on it if two put it in opposite orders, each by more than any stated margin, and it's otherwise too close to tell if one is within that margin. Signs are counted likewise. A percentage is null where the mean size is within the margin. Agreement between methods doesn't show that they're right.", "quantities": [{"quantity": "the threshold at 0 K of dissociative attachment, with the electron on what is lost, in eV", "methods_and_checks": ["A threshold is the least energy that an electron has to bring for the parts at rest, with no barrier or resonance calculated, and a negative one means that the step gives out energy. Single points in PySCF, in a triple-zeta basis with diffuse functions (quadruple zeta for CCSD(T)), on ωB97X-D3(BJ) structures, with a shared spin–orbit shift and, unless the value is vertical, zero-point energy. A member may never have been made. Each ion has the lowest form that any start reached. Other isomers weren't searched for, and may lie lower. Thresholds of attachment aren't checked against measurements."], "members": [{"member": "e⁻ + SiH3(NHtBu) → SiH3 + NHtBu⁻ (X = H)", "ωB97M-V": 3.42, "PBE0-D3(BJ)": 3.3, "r²SCAN-D4": 3.14, "B2GP-PLYP-D3(BJ)": 3.36, "CCSD(T)": 3.3}, {"member": "e⁻ + SiMe3(NHtBu) → SiMe3 + NHtBu⁻ (X = Me)", "ωB97M-V": 3.72, "PBE0-D3(BJ)": 3.54, "r²SCAN-D4": 3.39, "B2GP-PLYP-D3(BJ)": 3.61, "CCSD(T)": 3.59}, {"member": "e⁻ + SiF3(NHtBu) → SiF3 + NHtBu⁻ (X = F)", "ωB97M-V": 4.21, "PBE0-D3(BJ)": 4.07, "r²SCAN-D4": 3.92, "B2GP-PLYP-D3(BJ)": 4.12, "CCSD(T)": 4.11}, {"member": "e⁻ + SiCl3(NHtBu) → SiCl3 + NHtBu⁻ (X = Cl)", "ωB97M-V": 3.82, "PBE0-D3(BJ)": 3.67, "r²SCAN-D4": 3.49, "B2GP-PLYP-D3(BJ)": 3.75, "CCSD(T)": 3.74}], "agreement": {"margin": 0.05, "all methods": {"on_each_member's_sign": {"agree": 4, "disagree": 0}, "on_each_pair's_order": {"agree": 6, "disagree": 0}}, "PBE0-D3(BJ) against ωB97M-V": {"on_each_member's_sign": {"agree": 4, "disagree": 0}, "on_each_pair's_order": {"agree": 6, "disagree": 0}, "mean_difference": -0.147, "mean_absolute_difference_as_percent_of_the_mean_size": 3.9, "mean_absolute_difference_in_changes_between_members_as_percent_of_their_mean_size": 7.7}, "r²SCAN-D4 against ωB97M-V": {"on_each_member's_sign": {"agree": 4, "disagree": 0}, "on_each_pair's_order": {"agree": 6, "disagree": 0}, "mean_difference": -0.307, "mean_absolute_difference_as_percent_of_the_mean_size": 8.1, "mean_absolute_difference_in_changes_between_members_as_percent_of_their_mean_size": 7.7}, "B2GP-PLYP-D3(BJ) against ωB97M-V": {"on_each_member's_sign": {"agree": 4, "disagree": 0}, "on_each_pair's_order": {"agree": 6, "disagree": 0}, "mean_difference": -0.0825, "mean_absolute_difference_as_percent_of_the_mean_size": 2.2, "mean_absolute_difference_in_changes_between_members_as_percent_of_their_mean_size": 6.9}, "CCSD(T) against ωB97M-V": {"on_each_member's_sign": {"agree": 4, "disagree": 0}, "on_each_pair's_order": {"agree": 6, "disagree": 0}, "mean_difference": -0.107, "mean_absolute_difference_as_percent_of_the_mean_size": 2.8, "mean_absolute_difference_in_changes_between_members_as_percent_of_their_mean_size": 6.9}}}, {"quantity": "the threshold at 0 K of dissociative ionisation, in eV", "methods_and_checks": ["A threshold is the least energy that an electron has to bring for the parts at rest, with no barrier or resonance calculated, and a negative one means that the step gives out energy. Single points in PySCF, in a triple-zeta basis with diffuse functions (quadruple zeta for CCSD(T)), on ωB97X-D3(BJ) structures, with a shared spin–orbit shift and, unless the value is vertical, zero-point energy. A member may never have been made. Each ion has the lowest form that any start reached. Other isomers weren't searched for, and may lie lower. The check that follows covers only the members that are marked as within it. On 16 measured thresholds of dissociative ionisation (of halomethanes, three hydrides and three carbonyls), ωB97M-V is off by a mean of 0.25 eV (2.1%), which passes the limit of 3% that was set beforehand, as do its trends."], "members": [{"member": "e⁻ + SiH3(NHtBu) → SiH3⁺ + NHtBu + 2 e⁻ (X = H)", "ωB97M-V": 12.13, "PBE0-D3(BJ)": 12.13, "r²SCAN-D4": 12.11, "B2GP-PLYP-D3(BJ)": 12.1, "CCSD(T)": 12.21}, {"member": "e⁻ + SiMe3(NHtBu) → SiMe3⁺ + NHtBu + 2 e⁻ (X = Me)", "ωB97M-V": 10.5, "PBE0-D3(BJ)": 10.38, "r²SCAN-D4": 10.31, "B2GP-PLYP-D3(BJ)": 10.5, "CCSD(T)": 10.66}, {"member": "e⁻ + SiF3(NHtBu) → SiF3⁺ + NHtBu + 2 e⁻ (X = F)", "ωB97M-V": 13.95, "PBE0-D3(BJ)": 13.91, "r²SCAN-D4": 13.8, "B2GP-PLYP-D3(BJ)": 13.96, "CCSD(T)": 14.0}, {"member": "e⁻ + SiCl3(NHtBu) → SiCl3⁺ + NHtBu + 2 e⁻ (X = Cl)", "ωB97M-V": 12.31, "PBE0-D3(BJ)": 12.23, "r²SCAN-D4": 12.1, "B2GP-PLYP-D3(BJ)": 12.31, "CCSD(T)": 12.38}], "agreement": {"margin": 0.05, "all methods": {"on_each_member's_sign": {"agree": 4, "disagree": 0}, "on_each_pair's_order": {"agree": 5, "disagree": 0, "too_close_to_tell": 1}}, "PBE0-D3(BJ) against ωB97M-V": {"on_each_member's_sign": {"agree": 4, "disagree": 0}, "on_each_pair's_order": {"agree": 6, "disagree": 0}, "mean_difference": -0.06, "mean_absolute_difference_as_percent_of_the_mean_size": 0.5, "mean_absolute_difference_in_changes_between_members_as_percent_of_their_mean_size": 3.8}, "r²SCAN-D4 against ωB97M-V": {"on_each_member's_sign": {"agree": 4, "disagree": 0}, "on_each_pair's_order": {"agree": 5, "disagree": 0, "too_close_to_tell": 1}, "mean_difference": -0.143, "mean_absolute_difference_as_percent_of_the_mean_size": 1.2, "mean_absolute_difference_in_changes_between_members_as_percent_of_their_mean_size": 5.8}, "B2GP-PLYP-D3(BJ) against ωB97M-V": {"on_each_member's_sign": {"agree": 4, "disagree": 0}, "on_each_pair's_order": {"agree": 6, "disagree": 0}, "mean_difference": -0.005, "mean_absolute_difference_as_percent_of_the_mean_size": 0.1, "mean_absolute_difference_in_changes_between_members_as_percent_of_their_mean_size": 1.1}, "CCSD(T) against ωB97M-V": {"on_each_member's_sign": {"agree": 4, "disagree": 0}, "on_each_pair's_order": {"agree": 6, "disagree": 0}, "mean_difference": 0.09, "mean_absolute_difference_as_percent_of_the_mean_size": 0.7, "mean_absolute_difference_in_changes_between_members_as_percent_of_their_mean_size": 3.2}}}, {"quantity": "the threshold at 0 K of dissociative attachment, with the electron on what remains, in eV", "methods_and_checks": ["A threshold is the least energy that an electron has to bring for the parts at rest, with no barrier or resonance calculated, and a negative one means that the step gives out energy. Single points in PySCF, in a triple-zeta basis with diffuse functions (quadruple zeta for CCSD(T)), on ωB97X-D3(BJ) structures, with a shared spin–orbit shift and, unless the value is vertical, zero-point energy. A member may never have been made. Each ion has the lowest form that any start reached. Other isomers weren't searched for, and may lie lower. Thresholds of attachment aren't checked against measurements."], "members": [{"member": "e⁻ + SiH3(NHtBu) → SiH3⁻ + NHtBu (X = H)", "ωB97M-V": 2.7, "PBE0-D3(BJ)": 2.6, "r²SCAN-D4": 2.5, "B2GP-PLYP-D3(BJ)": 2.84, "CCSD(T)": 2.74}, {"member": "e⁻ + SiMe3(NHtBu) → SiMe3⁻ + NHtBu (X = Me)", "ωB97M-V": 3.53, "PBE0-D3(BJ)": 3.43, "r²SCAN-D4": 3.33, "B2GP-PLYP-D3(BJ)": 3.57, "CCSD(T)": 3.49}, {"member": "e⁻ + SiF3(NHtBu) → SiF3⁻ + NHtBu (X = F)", "ωB97M-V": 2.4, "PBE0-D3(BJ)": 2.39, "r²SCAN-D4": 2.4, "B2GP-PLYP-D3(BJ)": 2.54, "CCSD(T)": 2.54}, {"member": "e⁻ + SiCl3(NHtBu) → SiCl3⁻ + NHtBu (X = Cl)", "ωB97M-V": 1.53, "PBE0-D3(BJ)": 1.48, "r²SCAN-D4": 1.43, "B2GP-PLYP-D3(BJ)": 1.63, "CCSD(T)": 1.63}], "agreement": {"margin": 0.05, "all methods": {"on_each_member's_sign": {"agree": 4, "disagree": 0}, "on_each_pair's_order": {"agree": 6, "disagree": 0}}, "PBE0-D3(BJ) against ωB97M-V": {"on_each_member's_sign": {"agree": 4, "disagree": 0}, "on_each_pair's_order": {"agree": 6, "disagree": 0}, "mean_difference": -0.065, "mean_absolute_difference_as_percent_of_the_mean_size": 2.6, "mean_absolute_difference_in_changes_between_members_as_percent_of_their_mean_size": 5.1}, "r²SCAN-D4 against ωB97M-V": {"on_each_member's_sign": {"agree": 4, "disagree": 0}, "on_each_pair's_order": {"agree": 6, "disagree": 0}, "mean_difference": -0.125, "mean_absolute_difference_as_percent_of_the_mean_size": 4.9, "mean_absolute_difference_in_changes_between_members_as_percent_of_their_mean_size": 11.1}, "B2GP-PLYP-D3(BJ) against ωB97M-V": {"on_each_member's_sign": {"agree": 4, "disagree": 0}, "on_each_pair's_order": {"agree": 6, "disagree": 0}, "mean_difference": 0.105, "mean_absolute_difference_as_percent_of_the_mean_size": 4.1, "mean_absolute_difference_in_changes_between_members_as_percent_of_their_mean_size": 5.4}, "CCSD(T) against ωB97M-V": {"on_each_member's_sign": {"agree": 4, "disagree": 0}, "on_each_pair's_order": {"agree": 6, "disagree": 0}, "mean_difference": 0.06, "mean_absolute_difference_as_percent_of_the_mean_size": 3.1, "mean_absolute_difference_in_changes_between_members_as_percent_of_their_mean_size": 9.5}}}]}